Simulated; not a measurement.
{"formula": "Mo2C", "space_group": "P-31m", "property": "dilute substitutional solute", "of": {"solute": "F", "on_the_site_of": "C"}, "method": {"name": "r²SCAN supercell, relaxed in a fixed cell and corrected for its strain", "program": "dft", "known_error": "In pure non-magnetic metals, plain r²SCAN missed 22 measured heats of solution by 0.13 eV on average and up to 0.5, 32 changes of volume by 0.6 Å³ and up to 3.8, with transition metals' the worst, and 18 bindings with a vacancy by 0.07 eV and up to 0.2, and all three heats at saturation were 0.3 to 0.7 eV too high; no compound was checked."}, "notes": ["One atom of F took the place of one of C in a supercell of 72 atoms that repeats every 9.5 Å, and the atoms were relaxed in the fixed cell. Each of two unlike sites was calculated.", "An element's sites are numbered in the order in which the structure lists them."], "structure": {"cell": {"a": 5.214, "c": 4.756}, "sites": [["Mo", "6k", 0.3333, 0, 0.2485], ["C", "1a", 0, 0, 0], ["C", "2d", "1/3", "2/3", 0.5]], "relaxed_in": "r²SCAN", "starting_structure": "a calculated one from the Open Quantum Materials Database"}, "values": {"replaces": "C", "site": ["C", "2d", "1/3", "2/3", 0.5], "heat_of_solution_from_its_element_eV": 0.6, "chemical_potential_of_the_replaced_atom_for_that_heat_from_its_element_eV": -0.34, "heat_of_solution_at_saturation_eV": 4.06, "change_of_volume_Å3_per_solute_atom": 5.2}, "ground_state": {"method": "r²SCAN", "program": "dft", "energy_above_hull_meV_per_atom": 19, "magnetic_order": "none"}, "notes_on_the_results": {"notes": ["Its heat of solution on C2 is 0.60 eV, counted from F₂ molecules. That is for the growth of the host that favours the solute most, with a chemical potential, counted from the element at 0 K, of −0.34 eV for C, in equilibrium with elemental Mo. The heat would be 1.08 eV on C1. At saturation the heat on C2 is 4.06 eV, with chemical potentials, counted from the elements at 0 K, of −3.46 eV for F and −0.34 eV for C, in equilibrium with elemental Mo and solid MoF₃ from the Materials Project. The higher the heat at saturation, the less dissolves there. The other elements' sites weren't calculated, and may be cheaper.", "With the F on C2, relaxing moves the nearest atoms: 6 Mo by 0.17 Å outwards. The F stays on the site, and as nearest neighbours has 6 Mo at 2.28 Å. By the cell's stress and the host's bulk modulus, each atom of F would swell the crystal by 5.2 Å³, or 42% of a mean atom's volume. For the fixed cell's strain, 0.02 eV has been taken off its energy there. This state has no moments, and no run started with one on the solute.", "On C1 the F would change the volume by +4.6 Å³, and has 6 Mo at 2.24 Å.", "No site between the atoms was calculated. Each cell was relaxed again after the F had been pushed 0.3 Å off its place, so that no symmetry could hold it. That gained no more than 0.02 eV. A lower form may still have been missed. Zero-point motion and the entropy of vibrations are left out.", "The remaining notes are on the crystal's structure and ground state.", "The crystal lies 19 meV per atom above another structure of this formula, one from the Materials Project in space group Pbcn."]}, "run_times": {"this_property": ["Choice of a supercell: 2 s on 16 vCPUs (AMD EPYC).", "r²SCAN single point, 2 runs (9 atoms, 1,536 k-points): 3 s each on one H100 GPU.", "r²SCAN single point, 5 runs: from 9 s (9 atoms, 1,536 k-points) to 3.5 min (72 atoms, 192 k-points) on 16 vCPUs, summing to 8.0 min.", "r²SCAN relaxation in a fixed cell, 6 runs (72 atoms, 3×3×3 k-mesh): from 38 s (5 steps) to 2.6 min (7 steps) on 16 vCPUs (AMD EPYC), summing to 9.1 min.", "Together these used 4.5 vCPU-hours and 5 s of an H100.", "Its runs, timed or not, include those on the perfect crystal, but not any shared ones behind its elements' energies and its competing phases."]}}